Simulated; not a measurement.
{"formula": "LiBaP", "space_group": "P6_3/mmc", "property": "Seebeck coefficient against doping and temperature", "of": {"carriers": "holes"}, "method": {"name": "Boltzmann equation at a constant relaxation time, on HSE06's bands with spin–orbit coupling, as our own script fitted them to its levels and r²SCAN's", "program": "The DFT code and BoltzTraP2 26.3.1", "known_error": "In our only tests with gaps over 1 eV in r²SCAN, on three oxides and TiCoSb, whose gaps reach 2.2 eV, it fell short of all 14 measured coefficients, typically by a third. Our checks add no k-points between the lines that a note describes, so a value can occasionally be off by several times what they show, above all where many bands cross near an edge, as in a supercell."}, "notes": ["Each mass is that of one parabolic band with as many holes and the same conductivity or Seebeck coefficient.", "The values without an axis are for grains of all orientations side by side.", "While one sign of carrier conducts, the coefficient depends on how the relaxation time changes with energy, and not on its length. The second set of values has scattering in proportion to the density of states, which in doped crystals missed measurements by more, nearly always falling short, and sometimes had the wrong sign.", "Doping only moves the Fermi level in the static crystal's bands, which is crude at 10²¹ per cm³. Phonon drag and polarons are left out, and whether the crystal can be so doped or so heated isn't calculated.", "The remaining notes are on the crystal's structure and ground state.", "The gap in r²SCAN+rVV10 is typically 20 to 30% too narrow, by our tests."], "values": {"net_doping_per_cm3": [1e+18, 1e+19, 1e+20, 1e+21], "seebeck_coefficient_microvolt_per_K": {"300 K": [448, 260, 115, 39], "600 K": [575, 380, 203, 85], "900 K": [655, 458, 270, 128]}, "seebeck_coefficient_with_scattering_by_density_of_states_microvolt_per_K": {"300 K": [354, 174, 53, 3], "600 K": [477, 283, 117, 13], "900 K": [550, 354, 171, 33]}, "seebeck_coefficient_by_axis_microvolt_per_K": {"a": {"300 K": [461, 270, 117, 39], "600 K": [580, 384, 205, 85], "900 K": [657, 460, 272, 129]}, "c": {"300 K": [427, 243, 111, 40], "600 K": [566, 371, 199, 84], "900 K": [650, 453, 267, 128]}}, "conductivity_over_relaxation_time_1e18_per_ohm_m_s": {"300 K": [0.051, 0.49, 4.3, 33], "600 K": [0.042, 0.42, 4.0, 31], "900 K": [0.036, 0.36, 3.5, 28]}, "conductivity_over_relaxation_time_by_axis_1e18_per_ohm_m_s": {"a": {"300 K": [0.047, 0.47, 4.3, 33], "600 K": [0.042, 0.42, 4.0, 31], "900 K": [0.037, 0.36, 3.5, 28]}, "c": {"300 K": [0.058, 0.54, 4.2, 32], "600 K": [0.043, 0.43, 3.9, 30], "900 K": [0.036, 0.36, 3.4, 27]}}, "undoped_seebeck_coefficient_microvolt_per_K": {"900 K": -236}, "undoped_seebeck_coefficient_with_scattering_by_density_of_states_microvolt_per_K": {"900 K": 97}, "undoped_seebeck_coefficient_by_axis_microvolt_per_K": {"a": {"900 K": -278}, "c": {"900 K": -137}}, "undoped_conductivity_over_relaxation_time_1e18_per_ohm_m_s": {"900 K": 0.00038}, "undoped_conductivity_over_relaxation_time_by_axis_1e18_per_ohm_m_s": {"a": {"900 K": 0.0004}, "c": {"900 K": 0.00034}}, "undoped_carriers_of_each_sign_per_cm3": {"900 K": 4200000000000000.0}, "fermi_level_below_the_valence_band_top_eV": {"300 K": [-0.06, 0.0, 0.1, 0.32], "600 K": [-0.2, -0.08, 0.06, 0.3], "900 K": [-0.37, -0.19, 0.0, 0.26]}, "conductivity_mass_in_electron_masses": {"300 K": [0.56, 0.57, 0.66, 0.86], "600 K": [0.66, 0.67, 0.71, 0.92], "900 K": [0.77, 0.78, 0.81, 1.0]}, "seebeck_mass_in_electron_masses": {"300 K": [0.7, 0.74, 0.92, 1.3], "600 K": [0.94, 0.96, 1.1, 1.5], "900 K": [1.2, 1.2, 1.2, 1.6]}, "highest_power_factor_over_relaxation_time_1e10_W_per_m_K2_s": {"300 K": 6.4, "600 K": 22, "900 K": 46}, "doping_at_that_power_factor_per_cm3": {"300 K": 3e+20, "600 K": 1e+21, "900 K": 1e+21}, "seebeck_coefficient_at_that_power_factor_microvolt_per_K": {"300 K": 75, "600 K": 85, "900 K": 128}, "with_a_coefficient_of_at_least_100_microvolt_per_K": {"highest_power_factor_over_relaxation_time_1e10_W_per_m_K2_s": {"300 K": 6.0, "600 K": 22}, "doping_at_that_power_factor_per_cm3": {"300 K": 1e+20, "600 K": 6e+20}, "seebeck_coefficient_at_that_power_factor_microvolt_per_K": {"300 K": 101, "600 K": 101}}, "gap_of_these_bands_eV": 1.64}, "structure": {"cell": {"a": 4.501, "c": 8.673}, "sites": [["Li", "2c", "1/3", "2/3", 0.25], ["Ba", "2a", 0, 0, 0], ["P", "2d", "1/3", "2/3", 0.75]], "relaxed_in": "r²SCAN+rVV10", "starting_structure": "a calculated one from the Materials Project"}, "ground_state": {"method": "r²SCAN+rVV10", "program": "dft", "energy_above_hull_meV_per_atom": 0, "magnetic_order": "none"}, "notes_on_the_results": {"notes": ["The bands are r²SCAN's, corrected by a fit to HSE06's own levels at 55 k-points. Near the edges the fit misses a point that is left out of it by about 1 meV, on average.", "The bands have a gap of 1.64 eV, against a gap of 1.33 eV in r²SCAN with spin–orbit coupling.", "Within 0.3 eV of their top, the valence bands have maxima at Γ (one valley), at Γ (one valley, 0.03 eV lower) and at Γ (one valley, 0.12 eV lower).", "The sums count the calculated bands' states within 1.2 eV of the band edges, with BoltzTraP2's limit on the Fermi function's argument (fd._FD_XMAX) set to 60. For the second set, our script finds the mean squared velocity at each energy in bins of 0.005 meV, on up to eight randomly shifted k-meshes.", "BoltzTraP2 interpolated the bands from 330 k-points that symmetry leaves distinct, and misses further points near the edges by about 1 meV. The crystal's lattice planes lie up to 8.7 Å apart, so each k-point near a band edge was put on a line of 20 across the zone, at right angles to those planes. As a check, the sums were repeated with lines of half as many, and with a Fourier series that is smoother from one line to the next, each time with other random shifts. That changes the given tables of Seebeck coefficients and conductivities by 3% or less, with a coefficient's size taken as at least 86 μV/K and at most 500.", "The undoped values hang on the gap, and the coefficient above all on the assumption that electrons and holes have the same relaxation time. At 900 K the two sets disagree even in its sign, so the bands alone don't settle it. At 900 K they hold only for a perfect crystal, since a real one's defects can outnumber so few carriers. At 300 and 600 K so few carriers cross the gap that they aren't given.", "The highest power factor is sought among the dopings of 10¹⁷ to 10²¹ per cm³ that give the coefficient the carriers' own sign, and leave the Fermi level within 0.5 eV of the gap. At 600 and 900 K it is still rising at one of those limits. At 300 and 600 K its coefficient is under 100 μV/K in size, so the carriers' own conduction of heat would leave a poor thermoelectric."]}, "run_times": {"this_property": ["r²SCAN single point, 2 runs (6 atoms): 4 s (75 k-points) and 6 s (320 k-points) on 4 vCPUs (AMD EPYC).", "r²SCAN single point with band energies, 2 runs (6 atoms, 75 k-points): 5 s (bands at 18 k-points) and 7 s (bands at 56 k-points) on 4 vCPUs (AMD EPYC).", "r²SCAN+SOC single point with band energies, 4 runs (6 atoms, 75 k-points): from 8 s (bands at 10 k-points) to 12 s (bands at 30 k-points) on 4 vCPUs (AMD EPYC), summing to 39 s.", "r²SCAN+SOC single point with band energies, 2 runs (6 atoms, 75 k-points): 8 s (bands at 62 k-points) and 8 s (bands at 37 k-points) on 16 vCPUs (AMD EPYC).", "Gaussian-process model of a hybrid's correction to the bands, 3 runs: 1 to 2 s each on 4 vCPUs (Intel Xeon), summing to 4 s.", "HSE06+SOC single point with band energies, 2 runs (6 atoms, 75 k-points, light settings): 63 s (bands at 20 k-points) and 67 s (bands at 25 k-points) on 16 vCPUs (AMD EPYC).", "r²SCAN+SOC single point with band energies (6 atoms, 75 k-points, bands at 227 k-points): 33 s on 16 vCPUs (Intel Xeon).", "BoltzTraP2, band interpolation and Boltzmann transport, 3 runs (6 atoms, 7 bands): from 18 s (260 irreducible k-points) to 19 s (330 irreducible k-points) on 4 vCPUs (AMD EPYC), summing to 55 s.", "BoltzTraP2, band interpolation and search for valleys (6 atoms, 7 bands, 109 irreducible k-points): 4 s on 4 vCPUs (AMD EPYC).", "Together these used 56 vCPU-minutes."]}}